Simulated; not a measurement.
{"material": "amorphous Al₇₅Ge₂₀Zr₅ oxide", "nominal_atomic_percent": {"Al": 28.57, "Ge": 7.62, "O": 61.9, "Zr": 1.9}, "how_its_cells_were_made": "The learned potential PET-MAD-S 1.6 cooled 6 melts of about 98 atoms (starting temperature 3100 to 3600 K) at 68 to 80 K/ps, with its pressure corrected to DFT's, to 45% of their starting temperature, and then to 300 K in a few ps. VASP, in r²SCAN+rVV10 without spin, then relaxed each glass's atoms and volume at 0 K. Springs kept the hot anions from pairing. So fast a quench leaves more disorder than a real glass has, and the composition may really crystallise or unmix.", "cells": 6, "density": {"method": "The volume that VASP's r²SCAN+rVV10 gave after the learned potential's quench.", "known_error": "It was 4% from the measured density (root mean square) in 45 oxide glasses and dense films.", "g_per_cm3": 3.68}, "thermal_conductivity": {"method": "Calculated by the harmonic theory of Allen and Feldman, in r²SCAN+rVV10 without spin, by our plane-wave PAW DFT code. That relaxed each cell's atoms again at its volume, to 0.003 eV/Å, and found its force constants by perturbation theory, at 500 eV and Γ. They were interpolated to 4×4×4 wavevectors, with the long-ranged forces of the Born charges. A mode's diffusivity sums its couplings to the others by the heat flux, and we gave that sum's delta function a Gaussian's standard deviation of 1.4 to 1.5 meV, which is four spacings of the lower half of the modes. The modes have Bose–Einstein statistics, and the structure is frozen at every temperature. Anharmonicity, the long free paths of sound waves, any electrons' heat and a film's interfaces are left out.", "known_error": "It usually reads low, and it failed its check on films. For about 55 bulk oxide glasses at room temperature, it gave a median 0.8 of the measured value, and 0.65 to 1.1 for eight in ten. About a quarter of those were measured as diffusivities, which we multiplied by our own heat capacities. For 19 oxide and nitride films the median was 0.8 too, but that range was 0.5 to 1.6, and it predicted the changes between one laboratory's films no better than assuming none. In–Zn and In–Ga–Zn oxides read 0.45 to 0.75, and no oxide of Hf or Zr could be checked. Other temperatures are nearly unchecked, and the cold values can be much lower still, as Si₃N₄'s was at 100 K.", "numerical_tests": "In tests on three to fourteen oxide cells each, other k-points, a higher cutoff or HSE06 moved the value at 300 K by under 2%. Twice the atoms moved Al₂O₃'s by 2%, and SiO₂'s by −1 ± 8%. VASP's force constants, with our own sum, agreed within 3% in two cells.", "at_300_k_w_per_m_k": 1.19, "its_standard_error_over_the_cells": 0.03, "by_cell_at_300_k_w_per_m_k": {"1": 1.14, "2": 1.21, "3": 1.11, "4": 1.16, "5": 1.16, "6": 1.33}, "thermal_diffusivity_at_300_k_mm2_per_s": 0.485, "by_temperature_w_per_m_k": {"100 K": 0.483, "150 K": 0.741, "200 K": 0.936, "250 K": 1.08, "300 K": 1.19, "400 K": 1.32, "500 K": 1.4, "600 K": 1.45}}, "minimum_thermal_conductivity": {"method": "Cahill and Pohl's formula, for comparison, with the speeds of sound from Voigt's averages of VASP's r²SCAN+rVV10 elastic constants. For those a learned potential proposed how the ions follow a strain.", "known_error": "For about 75 oxides and nitrides, the value at 300 K was a median 1.0 times the measured one, and 0.7 to 1.6 for eight in ten. Such cells' Young's moduli average about a fifth under the measured ones, so the speeds are probably a tenth low.", "longitudinal_and_transverse_speeds_km_per_s": [6.92, 3.69], "at_300_k_w_per_m_k": 1.3, "at_high_temperature_w_per_m_k": 1.6}, "thermodynamics": {"method": "Our harmonic sums over the same r²SCAN+rVV10 modes of our DFT code, at constant volume.", "known_error": "They weren't checked against measurements. They leave out anharmonicity, expansion, the glass transition and the configurational entropy.", "heat_capacity_j_per_g_k": {"100 K": 0.208, "150 K": 0.353, "200 K": 0.479, "250 K": 0.582, "300 K": 0.663, "400 K": 0.775, "500 K": 0.842, "600 K": 0.885}, "vibrational_entropy_at_300_k_j_per_k_and_mole_of_atoms": 14.4, "zero_point_energy_mev_per_atom": 87.3}, "vibrations": {"method": "Our sums over the same harmonic r²SCAN+rVV10 modes and Allen–Feldman diffusivities of our DFT code, with the cells pooled. A participation ratio is 1 where all atoms share a mode's energy equally.", "known_error": "They weren't checked against measurements. In four cells of various glasses, VASP's wavenumbers agreed within about 5 cm⁻¹ (root mean square). So small a cell describes the lowest band poorly, and overstates a localised mode's participation ratio.", "columns": ["per cent of the modes", "their mean diffusivity in mm²/s", "per cent of the conductivity at 300 K", "their mean participation ratio at Γ", "per cent of the infrared intensity at Γ, by the Born charges of every cell"], "by_wavenumber_per_cm": {"0 to 100": [3.5, 0.987, 10.7, 0.28, 0.5], "100 to 200": [12.0, 0.615, 21.9, 0.4, 2.6], "200 to 300": [15.3, 0.546, 23.2, 0.47, 6.6], "300 to 400": [14.3, 0.486, 17.3, 0.47, 10.8], "400 to 500": [11.8, 0.418, 10.6, 0.44, 11.4], "500 to 600": [11.4, 0.354, 7.3, 0.39, 15.6], "600 to 700": [10.1, 0.282, 4.2, 0.33, 18.8], "700 to 800": [9.0, 0.237, 2.5, 0.25, 18.0], "800 to 900": [7.6, 0.232, 1.6, 0.19, 9.6], "900 to 1000": [4.1, 0.187, 0.6, 0.09, 4.7], "1000 to 1100": [0.8, 0.079, 0.0, 0.03, 1.5]}}, "dielectric_response": {"method": "Perturbation theory in r²SCAN+rVV10 by our DFT code, on a shifted 2×2×2 mesh, with the ions' part from the harmonic modes at Γ. One soft mode can dominate that part in a cell, so these are medians over every cell.", "known_error": "These weren't themselves checked against measurements. In 356 oxide cells both constants were a median 2% above those of a method in VASP, whose static constant erred by about 25% against measured oxides. That one was 1.6 to 1.8 times too high for five of nine films with much La or Zr, and only 0.4 to 0.6 of the four highest measured constants, those of Nb₂O₅, SrTa₂O₆, LaLuO₃ and a bismuth borate.", "electronic_dielectric_constant": 3.02, "static_dielectric_constant": 9.53, "mean_born_charges_e": {"Al": 2.83, "Ge": 3.38, "O": -1.86, "Zr": 4.52}}, "run_times": ["r²SCAN+rVV10 relaxation, perturbation theory with a field and Allen–Feldman sums in our DFT code, 6 runs (97 to 100 atoms): 333 to 417 s each on 16 vCPUs (AMD EPYC)."]}